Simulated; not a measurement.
{"material": "amorphous SiO₂/largely crystalline HfO₂ with an oxide layer of 50% Al and 50% Ta", "family": "dipole layers between amorphous silica and largely crystalline hafnia", "design": {"dopant": "Ta", "codopant": "Al", "share": 50}, "added_cations_1e14_per_cm2": {"Al": 3.63, "Ta": 3.63}, "method": "Learned potentials made this structure. NEP89 quenched the two films, and PET-MAD relaxed them, and then, with every mass set to 25 u, melted the middle of the stack at 5000 K, held it at 3200 K for 4.5 ps, cooled it to 1400 K in 9 ps and then to 100 K, and relaxed it. r²SCAN at 500 eV (PAW, Γ point, dipole correction) then relaxed it for up to 12 steps, towards 0.12 eV/Å. Atoms tagged 0 stayed where the potentials put them, and those tagged 2 moved as one body. The undoped stacks' and crystalline oxides' values were calculated beforehand in the DFT code, with the same PAW files. A threshold shift is the vacuum step of a blank, which is the same stack with a layer of HfO₂, less this stack's.", "check_against_measurements": "This method missed its check: for six elements, differences between mean shifts were 0.32 V off, where 0.25 was allowed and predicting no change gives 0.44. That supports a large change's direction, and not its size. The other quantities are unchecked. Measured with Al alone, in other stacks: +40 mV for each 10¹⁴/cm² (Suarez-Segovia et al., IEEE Electron Device Letters), and +0.12 V for 0.56 nm of its oxide (Zheng et al., IEEE Transactions on Electron Devices, 2022).", "limits": "There is no silicon channel, gate metal or fixed charge, and the layer was put at the interface by hand. The potentials have no explicit long-range electrostatics. PET-MAD's energies favour large dipoles more than r²SCAN's do, so it probably exaggerates differences between layers. The slab's free faces can set its gap. The melt's height is fixed by an assumed volume for each oxide, which the added thickness mostly repeats.", "note": "This is one small glass. Its step scatters from glass to glass by 0.6 to 1.2 V, depending on the layer, so only the mean of many is a prediction. A state's shares are as the DFT code divides it among the atoms, and another division would give other shares.", "zero_of_the_shifts": "The blank only adds HfO₂ to HfO₂, which should shift nothing, yet its vacuum step lies 0.26 ± 0.05 V from that of the stack with no layer, for an unknown cause. So the zero of these shifts is unsure by about that much, and those from the blank were mostly more negative than the measured ones.", "threshold_shift_of_all_cells_V": {"mean": 0.101, "standard_error": 0.066, "cells": 125, "mean_from_the_stack_with_no_layer": 0.368}, "r2SCAN": {"vacuum_step_hafnia_less_silica_eV": -1.03, "slab_gap_eV": 3.97, "highest_filled_state_shares": {"Si": 0.0, "O": 0.96, "Hf": 0.04, "Ta": 0.0, "Al": 0.0}, "lowest_empty_state_shares": {"Si": 0.01, "O": 0.33, "Hf": 0.24, "Ta": 0.42, "Al": 0.0}, "threshold_shift_V": -0.218, "largest_force_left_eV_per_angstrom": 0.081, "dopants": {"Al": {"effective_coordination_number": 4.35, "oxygen_bond_angstrom": 1.813, "share_of_its_oxygens_on_Si": 0.25, "share_of_its_oxygens_on_Hf": 0.81}, "Ta": {"effective_coordination_number": 5.0, "oxygen_bond_angstrom": 1.94, "share_of_its_oxygens_on_Si": 0.38, "share_of_its_oxygens_on_Hf": 0.62}}, "Si_O_Si_bridges": 41, "oxygens_on_one_Si": 14, "O_O_bonds": 0}, "structure_from_the_learned_potentials": {"cell_angstrom": [10.5, 10.5, 29.0], "elements": "Si O O O O O O Si O Si O O Si O Si Si O O O O O O O Si O Si Si Si O Si O O Si O Si O O O Si Si O O O O O O Si Si O O O O O O Si Si O O O O O Si Si O O O O Si O Si O Si Hf O O Hf O O Hf Hf Hf O O Hf O O Hf O O O O O O Hf Hf O O Hf O O O O O O O O Hf O O Hf O O Hf Hf O O Hf O O O O O O Hf O Hf O O O Hf O O O Hf Hf Hf Hf O O O O O Hf Hf Ta O Ta O O O Ta O O O Ta O O Al O O O Al Al Al O O O O", "tags": "111010101010111010011001010101100011111010010110000111001101001101000001211112221112221121212212111211121112221221221211222121111212212121212222111111111111111111111111", "positions_angstrom": [[7.188, 2.742, 10.777], [2.702, 9.996, 11.037], [9.482, 1.88, 14.65], [4.388, 4.452, 6.095], [2.071, 7.45, 11.685], [7.135, 4.186, 6.028], [10.179, 0.291, 12.696], [8.097, 5.47, 6.404], [6.035, 3.22, 11.799], [2.338, 1.19, 5.84], [6.511, 1.636, 9.787], [5.652, 2.505, 7.473], [5.728, 7.7, 9.638], [6.72, 6.435, 10.022], [0.362, 2.712, 14.294], [0.326, 8.301, 8.465], [6.784, 8.904, 9.891], [5.387, 7.601, 8.073], [7.51, 8.94, 7.006], [6.381, 8.604, 13.3], [4.735, 4.299, 13.773], [2.685, 3.723, 7.808], [7.8, 0.941, 7.597], [1.703, 3.195, 11.526], [9.202, 10.196, 5.451], [3.524, 0.903, 11.013], [0.176, 9.542, 5.782], [1.894, 6.18, 12.677], [9.549, 5.746, 5.703], [8.735, 0.668, 12.044], [8.376, 7.845, 11.727], [5.148, 8.707, 5.811], [6.307, 1.23, 8.244], [0.181, 9.492, 7.396], [2.717, 8.438, 10.577], [7.279, 3.612, 14.233], [9.473, 8.223, 9.368], [4.274, 7.929, 10.343], [7.305, 5.209, 9.12], [5.132, 10.328, 6.067], [4.598, 5.334, 17.897], [1.743, 5.409, 5.867], [5.978, 4.854, 8.309], [2.077, 4.779, 11.813], [0.517, 6.892, 7.674], [3.469, 1.53, 9.474], [5.912, 3.267, 13.397], [0.481, 6.482, 6.1], [0.49, 7.967, 5.315], [2.345, 2.781, 5.382], [3.814, 0.568, 5.522], [7.617, 6.229, 13.72], [1.71, 8.424, 9.305], [0.575, 2.909, 12.692], [2.765, 4.144, 6.237], [6.256, 7.944, 6.742], [7.807, 4.026, 10.059], [8.985, 8.498, 14.098], [8.501, 5.274, 7.979], [2.885, 2.12, 11.897], [6.557, 0.323, 5.404], [7.849, 10.387, 6.335], [7.796, 7.725, 13.244], [8.68, 10.295, 10.705], [1.267, 0.123, 5.21], [1.362, 2.875, 9.904], [5.297, 0.058, 7.693], [2.272, 2.344, 8.553], [1.971, 1.234, 7.423], [5.749, 4.013, 6.919], [7.004, 6.656, 6.124], [8.335, 8.756, 10.4], [10.018, 2.24, 23.355], [5.68, 9.266, 17.616], [7.507, 0.451, 20.187], [7.516, 1.865, 15.595], [10.127, 0.14, 19.669], [3.62, 3.989, 23.781], [2.177, 7.488, 22.26], [4.768, 5.737, 23.348], [1.547, 3.118, 16.852], [7.133, 7.79, 16.142], [4.138, 7.262, 16.057], [10.016, 5.74, 23.363], [6.018, 5.738, 21.763], [6.06, 0.487, 23.729], [8.86, 1.659, 19.129], [2.89, 3.978, 20.148], [8.868, 7.491, 23.79], [5.663, 1.785, 14.01], [8.871, 0.496, 23.79], [2.441, 0.659, 20.149], [8.869, 3.988, 23.785], [4.766, 9.235, 23.353], [9.426, 8.711, 19.593], [0.767, 9.233, 21.778], [0.274, 1.814, 17.911], [6.148, 3.976, 17.708], [5.449, 3.504, 19.487], [0.811, 3.991, 23.728], [0.416, 4.115, 15.14], [2.908, 9.956, 17.044], [2.984, 4.366, 16.036], [3.295, 9.236, 21.966], [7.655, 7.85, 20.22], [3.027, 1.975, 17.926], [2.678, 8.652, 15.551], [8.547, 2.241, 21.966], [0.811, 0.49, 23.728], [7.433, 7.49, 22.256], [5.019, 0.614, 19.133], [3.619, 7.488, 23.78], [10.018, 9.239, 23.365], [4.012, 5.735, 19.753], [8.546, 9.242, 21.979], [3.292, 5.738, 21.964], [4.692, 0.594, 17.177], [0.774, 2.239, 21.772], [2.382, 6.661, 19.296], [6.216, 0.086, 15.632], [0.766, 5.743, 21.776], [3.298, 2.237, 21.971], [6.06, 3.995, 23.728], [3.911, 2.246, 19.878], [3.62, 0.486, 23.784], [6.304, 9.306, 19.608], [1.333, 7.0, 16.327], [0.949, 9.508, 14.991], [9.875, 6.741, 18.771], [7.434, 0.491, 22.262], [5.141, 7.489, 19.375], [8.545, 5.741, 21.975], [6.059, 7.484, 23.724], [5.77, 7.094, 17.352], [7.431, 3.991, 22.256], [1.404, 0.235, 18.555], [4.766, 2.238, 23.36], [0.783, 8.775, 18.483], [6.02, 2.244, 21.778], [7.97, 3.84, 16.582], [0.81, 7.49, 23.738], [6.02, 9.234, 21.771], [2.182, 3.988, 22.255], [2.183, 0.487, 22.257], [9.103, 5.12, 17.941], [3.987, 9.682, 14.372], [9.802, 10.125, 14.45], [9.17, 5.883, 16.015], [5.498, 2.421, 16.605], [8.755, 3.701, 19.205], [5.587, 10.325, 13.556], [1.488, 1.944, 15.204], [7.678, 1.545, 17.622], [0.481, 4.655, 17.699], [4.111, 5.452, 15.146], [5.973, 5.371, 15.87], [3.074, 6.417, 13.838], [1.094, 7.018, 18.144], [8.461, 2.173, 11.582], [7.253, 5.771, 18.173], [8.099, 9.282, 18.276], [7.675, 5.194, 15.141], [0.282, 5.923, 15.261], [7.341, 9.433, 16.622], [4.883, 0.397, 11.855], [8.668, 10.454, 15.942], [7.691, 0.328, 13.27], [0.568, 6.302, 13.573]]}, "structure_after_r2SCAN": {"cell_angstrom": [10.5, 10.5, 29.0], "elements": "Si O O O O O O Si O Si O O Si O Si Si O O O O O O O Si O Si Si Si O Si O O Si O Si O O O Si Si O O O O O O Si Si O O O O O O Si Si O O O O O Si Si O O O O Si O Si O Si Hf O O Hf O O Hf Hf Hf O O Hf O O Hf O O O O O O Hf Hf O O Hf O O O O O O O O Hf O O Hf O O Hf Hf O O Hf O O O O O O Hf O Hf O O O Hf O O O Hf Hf Hf Hf O O O O O Hf Hf Ta O Ta O O O Ta O O O Ta O O Al O O O Al Al Al O O O O", "tags": "111010101010111010011001010101100011111010010110000111001101001101000001211112221112221121212212111211121112221221221211222121111212212121212222111111111111111111111111", "positions_angstrom": [[7.221, 2.751, 10.73], [2.696, 10.019, 11.009], [9.522, 1.851, 14.493], [4.388, 4.452, 6.095], [2.089, 7.462, 11.649], [7.135, 4.186, 6.028], [10.24, 0.267, 12.554], [8.097, 5.47, 6.404], [6.031, 3.242, 11.696], [2.338, 1.19, 5.84], [6.538, 1.628, 9.775], [5.652, 2.505, 7.473], [5.724, 7.707, 9.634], [6.704, 6.436, 10.023], [0.398, 2.679, 14.159], [0.326, 8.301, 8.465], [6.777, 8.916, 9.866], [5.387, 7.601, 8.073], [7.51, 8.94, 7.006], [6.438, 8.561, 13.174], [4.729, 4.243, 13.684], [2.685, 3.723, 7.808], [7.8, 0.941, 7.597], [1.746, 3.202, 11.456], [9.202, 10.196, 5.451], [3.545, 0.91, 10.969], [0.176, 9.542, 5.782], [1.945, 6.159, 12.595], [9.549, 5.746, 5.703], [8.784, 0.661, 11.936], [8.429, 7.845, 11.63], [5.148, 8.707, 5.811], [6.307, 1.23, 8.244], [0.181, 9.492, 7.396], [2.722, 8.462, 10.553], [7.308, 3.577, 14.08], [9.448, 8.195, 9.299], [4.277, 7.952, 10.335], [7.306, 5.222, 9.116], [5.132, 10.328, 6.067], [4.661, 5.265, 17.661], [1.743, 5.409, 5.867], [5.978, 4.854, 8.309], [2.144, 4.779, 11.712], [0.517, 6.892, 7.674], [3.493, 1.545, 9.44], [5.916, 3.238, 13.292], [0.481, 6.482, 6.1], [0.49, 7.967, 5.315], [2.345, 2.781, 5.382], [3.814, 0.568, 5.522], [7.695, 6.176, 13.562], [1.711, 8.446, 9.288], [0.588, 2.921, 12.57], [2.765, 4.144, 6.237], [6.256, 7.944, 6.742], [7.841, 4.037, 10.029], [9.062, 8.454, 13.974], [8.501, 5.274, 7.979], [2.928, 2.139, 11.851], [6.557, 0.323, 5.404], [7.849, 10.387, 6.335], [7.856, 7.689, 13.141], [8.707, 10.313, 10.583], [1.267, 0.123, 5.21], [1.354, 2.853, 9.866], [5.297, 0.058, 7.693], [2.272, 2.344, 8.553], [1.971, 1.234, 7.423], [5.749, 4.013, 6.919], [7.004, 6.656, 6.124], [8.34, 8.77, 10.327], [10.079, 2.158, 23.105], [5.755, 9.211, 17.407], [7.579, 0.367, 19.956], [7.582, 1.825, 15.413], [10.202, 0.086, 19.475], [3.681, 3.907, 23.531], [2.238, 7.405, 22.01], [4.829, 5.655, 23.097], [1.577, 3.054, 16.695], [7.204, 7.747, 15.926], [4.208, 7.226, 15.922], [10.077, 5.657, 23.113], [6.079, 5.656, 21.512], [6.121, 0.405, 23.479], [8.925, 1.593, 18.927], [2.92, 3.901, 19.894], [8.929, 7.408, 23.54], [5.703, 1.74, 13.868], [8.932, 0.414, 23.539], [2.515, 0.569, 19.911], [8.93, 3.906, 23.535], [4.828, 9.153, 23.103], [9.487, 8.668, 19.401], [0.828, 9.15, 21.528], [0.294, 1.747, 17.708], [6.239, 3.899, 17.542], [5.475, 3.494, 19.308], [0.872, 3.909, 23.478], [0.435, 4.063, 15.025], [2.978, 9.869, 16.88], [2.987, 4.308, 15.896], [3.356, 9.154, 21.716], [7.71, 7.783, 19.978], [3.061, 1.891, 17.708], [2.733, 8.574, 15.394], [8.608, 2.158, 21.716], [0.872, 0.407, 23.478], [7.494, 7.407, 22.006], [5.09, 0.575, 18.909], [3.681, 7.405, 23.53], [10.08, 9.157, 23.115], [4.098, 5.654, 19.535], [8.607, 9.159, 21.728], [3.353, 5.656, 21.714], [4.745, 0.539, 16.969], [0.835, 2.156, 21.522], [2.46, 6.616, 19.137], [6.282, 0.036, 15.451], [0.827, 5.66, 21.526], [3.36, 2.154, 21.721], [6.122, 3.912, 23.478], [3.954, 2.181, 19.652], [3.681, 0.403, 23.534], [6.364, 9.25, 19.384], [1.4, 6.931, 16.186], [1.006, 9.448, 14.868], [9.936, 6.691, 18.608], [7.495, 0.408, 22.011], [5.202, 7.413, 19.162], [8.606, 5.658, 21.725], [6.121, 7.402, 23.474], [5.868, 7.041, 17.164], [7.492, 3.909, 22.006], [1.453, 0.161, 18.338], [4.828, 2.156, 23.11], [0.842, 8.709, 18.293], [6.082, 2.162, 21.527], [8.061, 3.791, 16.395], [0.871, 7.408, 23.488], [6.082, 9.152, 21.521], [2.243, 3.905, 22.005], [2.244, 0.404, 22.007], [9.162, 5.071, 17.777], [4.039, 9.633, 14.233], [9.875, 10.087, 14.305], [9.224, 5.856, 15.872], [5.538, 2.384, 16.435], [8.758, 3.636, 19.015], [5.638, 10.275, 13.434], [1.533, 1.894, 15.03], [7.71, 1.521, 17.438], [0.544, 4.615, 17.554], [4.158, 5.4, 15.075], [6.057, 5.322, 15.704], [3.124, 6.382, 13.753], [1.158, 6.947, 17.995], [8.49, 2.178, 11.531], [7.317, 5.717, 17.999], [8.181, 9.243, 18.062], [7.746, 5.147, 14.979], [0.34, 5.868, 15.139], [7.416, 9.382, 16.428], [4.917, 0.379, 11.746], [8.73, 10.427, 15.776], [7.756, 0.284, 13.158], [0.602, 6.242, 13.459]]}, "run_times": ["melt and quench of 2 cells with the learned potential PET-MAD, 64 runs (168 atoms): 2,241 to 5,120 s each on 4 vCPUs (AMD EPYC, Intel Xeon).", "r²SCAN relaxation, 128 runs (168 atoms): 85 to 1,260 s each on 16 vCPUs (AMD EPYC, Intel Xeon).", "HSE06 single point, 3 runs (168 atoms): 426 to 1,190 s each on 16 vCPUs (AMD EPYC, Intel Xeon)."]}